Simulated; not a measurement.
{"series": "Loss of a proton from Ce(III) with 1 × citrate, at a net charge of q", "what_changes": "the net charge q, by protons", "about": "These values are gathered from the members' own records, and the series may have further members that aren't given here. A pair of members is compared in the methods that have both. The methods disagree on it if two put it in opposite orders, each by more than any stated margin, and it's otherwise too close to tell if one is within that margin. Signs are counted likewise. A percentage is null where the mean size is within the margin. Agreement between methods doesn't show that they're right.", "quantities": [{"quantity": "pKa, with 12 outer waters", "methods_and_checks": ["Single points in def2-TZVPD and SMD water, with any CCSD(T) in a local approximation (DLPNO) and near its basis limit, on B3LYP-D4's structures and vibrations of the lowest forms that a learned potential proposed, at 25 °C. Any CCSD(T) has ωB97M-V's outer waters. All methods share their arrangements, which scatter by about 6 kJ/mol a solute, so small differences between members may be chance. Against 183 pKa values of complexes and oxoacids that were measured, or follow from measured constants, ωB97M-V's values with 12 outer waters were 1.6 powers of ten off on average (26% of their mean size), with a mean error of −0.3. The other methods' average misses were: PBE0-D3(BJ) 2.2, r²SCAN-D4 2.6, CCSD(T) 2.1 (on 81). Between like-charged cases that differ only in the ion or the ligand, the 1548 changes were off by 55% of their measured mean size, and 90% of the 1221 of a power of ten or more had the right sign. Within one oxidation state, the 563 changes were off by 80% of their measured mean size, and 85% of the 362 of a power of ten or more had the right sign. The check of ωB97M-V, whose marks were 2 powers of ten, 50% and 85%, was missed. "], "members": [{"member": "q = +1", "note": "[Ce(C₆H₆O₇)(H₂O)₆]⁺ ⇌ [Ce(C₆H₅O₇)(H₂O)₆] + H⁺.", "ωB97M-V": 3.8, "PBE0-D3(BJ)": 1.2, "r²SCAN-D4": 1.2}, {"member": "q = 0", "note": "[Ce(C₆H₅O₇)(H₂O)₆] ⇌ [Ce(C₆H₅O₇)(OH)(H₂O)₄]⁻ + H₂O + H⁺.", "ωB97M-V": 8.5, "PBE0-D3(BJ)": 6.7, "r²SCAN-D4": 6.9}], "agreement": {"margin": 0.5, "all methods": {"on_each_member's_sign": {"agree": 2, "disagree": 0}, "on_each_pair's_order": {"agree": 1, "disagree": 0}}, "PBE0-D3(BJ) against ωB97M-V": {"on_each_member's_sign": {"agree": 2, "disagree": 0}, "on_each_pair's_order": {"agree": 1, "disagree": 0}, "mean_difference": -2.2, "mean_absolute_difference_as_percent_of_the_mean_size": 35.8, "mean_absolute_difference_in_changes_between_members_as_percent_of_their_mean_size": 17.0}, "r²SCAN-D4 against ωB97M-V": {"on_each_member's_sign": {"agree": 2, "disagree": 0}, "on_each_pair's_order": {"agree": 1, "disagree": 0}, "mean_difference": -2.1, "mean_absolute_difference_as_percent_of_the_mean_size": 34.1, "mean_absolute_difference_in_changes_between_members_as_percent_of_their_mean_size": 21.3}}}, {"quantity": "pKa, with no outer waters", "methods_and_checks": ["Single points in def2-TZVPD and SMD water, with any CCSD(T) in a local approximation (DLPNO) and near its basis limit, on B3LYP-D4's structures and vibrations of the lowest forms that a learned potential proposed, at 25 °C. Each species' form was chosen by ωB97M-V, allowing for outer waters, and so needn't be its lowest without them, or in another method. Against 184 pKa values of complexes and oxoacids that were measured, or follow from measured constants, ωB97M-V's values with no outer waters were 3.7 powers of ten off on average (61% of their mean size), with a mean error of −1.6. The other methods' average misses were: PBE0-D3(BJ) 3.7, r²SCAN-D4 3.6, LC-ωPBE-D3(BJ) 3.8, CCSD(T) 4.3 (on 98). Between like-charged cases that differ only in the ion or the ligand, the 1583 changes were off by 91% of their measured mean size, and 87% of the 1256 of a power of ten or more had the right sign. Within one oxidation state, the 564 changes were off by 118% of their measured mean size, and 85% of the 363 of a power of ten or more had the right sign. The check of ωB97M-V, whose marks were 2 powers of ten, 50% and 85%, was missed. "], "members": [{"member": "q = +1", "note": "[Ce(C₆H₆O₇)(H₂O)₆]⁺ ⇌ [Ce(C₆H₅O₇)(H₂O)₆] + H⁺.", "ωB97M-V": 3.3, "PBE0-D3(BJ)": 5.1, "r²SCAN-D4": 3.8, "LC-ωPBE-D3(BJ)": 5.7}, {"member": "q = 0", "note": "[Ce(C₆H₅O₇)(H₂O)₆] ⇌ [Ce(C₆H₅O₇)(OH)(H₂O)₄]⁻ + H₂O + H⁺.", "ωB97M-V": 10.7, "PBE0-D3(BJ)": 12.0, "r²SCAN-D4": 11.1, "LC-ωPBE-D3(BJ)": 12.3}], "agreement": {"margin": 0.5, "all methods": {"on_each_member's_sign": {"agree": 2, "disagree": 0}, "on_each_pair's_order": {"agree": 1, "disagree": 0}}, "PBE0-D3(BJ) against ωB97M-V": {"on_each_member's_sign": {"agree": 2, "disagree": 0}, "on_each_pair's_order": {"agree": 1, "disagree": 0}, "mean_difference": 1.55, "mean_absolute_difference_as_percent_of_the_mean_size": 22.1, "mean_absolute_difference_in_changes_between_members_as_percent_of_their_mean_size": 6.8}, "r²SCAN-D4 against ωB97M-V": {"on_each_member's_sign": {"agree": 2, "disagree": 0}, "on_each_pair's_order": {"agree": 1, "disagree": 0}, "mean_difference": 0.45, "mean_absolute_difference_as_percent_of_the_mean_size": 6.4, "mean_absolute_difference_in_changes_between_members_as_percent_of_their_mean_size": 1.4}, "LC-ωPBE-D3(BJ) against ωB97M-V": {"on_each_member's_sign": {"agree": 2, "disagree": 0}, "on_each_pair's_order": {"agree": 1, "disagree": 0}, "mean_difference": 2.0, "mean_absolute_difference_as_percent_of_the_mean_size": 28.6, "mean_absolute_difference_in_changes_between_members_as_percent_of_their_mean_size": 10.8}}}]}